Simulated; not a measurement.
{"formula": "Nb6VPt", "space_group": "Pm-3", "property": "magnetocrystalline anisotropy and orbital moments", "method": {"name": "r²SCAN with spin–orbit coupling, by second variation with a local stand-in for r²SCAN's exchange–correlation kernel in the spins' response", "program": "dft", "known_error": "We haven't tested its orbital moments against measurements."}, "notes": ["Orbital moments are means over a site's atoms, within atomic spheres, in second variation, and positive where parallel to the atom's spin.", "The finest k-mesh has 250 points, with 85 empty bands and a smearing of 0.1 eV.", "The remaining notes are on the crystal's structure and ground state.", "r²SCAN can give a metal moments that are too large, or that the real one lacks, and can choose the wrong order."], "values": {"anisotropy_constant_MJ_per_m3": null, "spin_magnetisation_T": 0.15, "orbital_moments_μB": {"spins along a": {"V": -0.048}}}, "structure": {"cell": {"a": 5.174}, "sites": [["Nb", "6f", 0.2485, 0, 0.5], ["V", "1a", 0, 0, 0], ["Pt", "1b", 0.5, 0.5, 0.5]], "relaxed_in": "r²SCAN", "starting_structure": "a calculated one from the Alexandria database"}, "ground_state": {"method": "r²SCAN", "program": "dft", "energy_above_hull_meV_per_atom": 20, "magnetic_order": "ferromagnetic"}, "notes_on_the_results": {"notes": ["Spin–orbit coupling is added to the collinear state by second variation. In r²SCAN the spin moments within atomic spheres are V 1.34 μB.", "The crystal and its order are cubic, so to second order in the coupling no direction is favoured. The fourth-order constant that is left isn't calculated. In a metal it is usually some hundredths of a MJ/m³, but can be much more where an atom has a large orbital moment."]}, "run_times": {"this_property": ["r²SCAN single point with force-theorem magnetic anisotropy (8 atoms, 250 k-points, spin-polarised): 37 s on 4 vCPUs (AMD EPYC)."]}}